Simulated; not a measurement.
{"formula": "NaScVBr6", "space_group": "P-31c", "property": "magnetic ground state among collinear orders", "method": {"name": "r²SCAN+U+rVV10 (U = 1 eV on V)", "program": "dft", "known_error": "On oxides and halides with a U in our tests, it told rightly whether a magnet has a net moment or is an antiferromagnet in 158 of 184, missed measured ordered moments by 0.3 μB on average, and gave an order to 10 of 11 that really have none. Its competing phases and elements may have used any of our builds. Put on one zero, their energies agreed within 0.13 meV per atom in nine of ten, but about one magnetic run in fifty ended in another state."}, "notes": ["The moments are spins alone, and a site's is that within a sphere whose radius is about 0.4 of its atom's shortest bond.", "In our tests on five chlorides and bromides, the gap in r²SCAN with a U was up to 1.5 eV too narrow."], "caution": "Some of these results are doubtful; see the notes after them.", "structure": {"cell": {"a": 6.725, "c": 12.827}, "sites": [["Na", "2b", 0, 0, 0], ["Sc", "2c", "1/3", "2/3", 0.25], ["V", "2d", "2/3", "1/3", 0.25], ["Br", "12i", 0.0003, 0.3553, 0.6321]], "relaxed_in": "r²SCAN+U+rVV10 (U = 1 eV on V)", "starting_structure": "a calculated one from the Alexandria database"}, "values": {"magnetic_order": "ferromagnetic", "kind_of_order_is_decided_in_this_method": false, "net_moment_μB_per_formula_unit": 3.0, "magnetisation_T": 0.14, "site_moments_μB": {"V": 2.58}, "list_of_orders": [{"order": "parallel spins", "energy_meV_per_magnetic_atom": 0}, {"order": "spins opposed in none of the V–V pairs at 6.72 Å and half at 7.50 Å", "energy_meV_per_magnetic_atom": 0.1}, {"order": "spins opposed in none of the V–V pairs at 6.72 Å and all at 7.50 Å", "energy_meV_per_magnetic_atom": 0.1}, {"order": "spins opposed in 2/3 of the V–V pairs at 6.72 Å and 1/3 at 7.50 Å", "energy_meV_per_magnetic_atom": 0.4}]}, "ground_state": {"method": "r²SCAN+U+rVV10", "program": "dft", "energy_above_hull_meV_per_atom": 14}, "notes_on_the_results": {"notes": ["By their coarse meshes of k-points, the list's energies can be several meV off.", "The lowest orders that were compared lie within 1 meV per magnetic atom of each other, so in this method the crystal would order only below about 10 K, if at all, unless other pairs of spins couple more strongly.", "The magnetic order is undecided, since the lowest states are too close to rank with confidence. One of them has opposed spins and no net moment, and the values are for another.", "This is the lowest state found from seven collinear starts. The list's distances and energies, per V, are from rougher runs with fewer k-points, on the structure relaxed from parallel spins. The list leaves out further states, from +0.4 up."]}}